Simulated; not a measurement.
{"property": "capture of carriers at a defect's level", "host": "tetragonal SrTiO₃", "formula": "SrTiO3", "space_group": "I4/mcm", "defect": "Hg on a site of Ti", "symbol": "Hg_Ti", "level": "(+1/0)", "method": "Every value is calculated by DFT, and not measured, in our plane-wave PAW DFT code. Each is under its method's name: the screened hybrid HSE06; DD-r²SCAN, which is r²SCAN with a share of 1/ε∞ = 0.177 of unscreened exact exchange; the middle-range hybrid HISS; or plain r²SCAN, whose gap is too narrow. The cell has 130 sites, on r²SCAN's lattice, with one mean-value k-point and smooth cutoffs centred on 510 eV (HSE06 and HISS) and 540 eV (DD-r²SCAN and r²SCAN). Each charge's start came from a search of many sites, shapes and spins in r²SCAN and HSE06. HSE06 relaxed those starts. To find two states that a downhill path joins, one charge's structure is then given the other charge and relaxed. Each method relaxed both states at those spins, and followed each along the line through the minima, with closed shells kept unpolarised. Lower electronic states were searched for at both minima's structures, and not at the other points. The points take a looser SCF tolerance than the default, which moved a test's energy by under 0.2 meV. Where the carrier leaves its orbital on the defect, the difference of the two curves is extended as a straight line. Levels have Kumagai and Oba's correction (Phys. Rev. B 89, 195205), and count from that method's own band edges. The ions beyond the cell are added, as a second vibration that a point charge displaces, to the relaxation energies, Huang–Rhys factors, light, barriers and cross-sections. Cross-sections follow Alkauskas, Yan and Van de Walle (Phys. Rev. B 90, 075202), on each method's anharmonic curves. All take HSE06's electron–phonon coupling with the bands within 26 meV of the edge, uncorrected for the cell's charge, and a point charge's Sommerfeld factor at HSE06's harmonic mean mass. That analysis is by our own code. There is no spin–orbit coupling, dispersion term, vibrational entropy or narrowing of the gap by vibrations.", "lab_check": {"result": "This kind missed most of the marks that were set before it was compared with measurements. Only its levels passed. The figures are HSE06's, mostly for Si, Ge and GaN, and no gate oxide or silicon nitride was checked.", "levels": "Passed in HSE06 and DD-r²SCAN, and missed in the other two. 55 of 57 were found, and missed by 0.13 eV on average (10% of the gap), and by up to 0.67. DD-r²SCAN's missed by 0.13, HISS's by 0.18 and r²SCAN's by 0.28. Differences within a host missed by 0.14 eV, which is 90% of their mean size, though those over 0.2 eV had the right sign in 93% of pairs. The only three in oxides (Ga₂O₃ and ZnO) were all about 0.4 eV too shallow (34 to 71% of their depth). HSE06's gaps of GaN and AlN are 8% too narrow, and the other hybrids' 5 to 16% too wide. Oxides' gaps may be further off.", "relaxation_energies": "Missed. 20 were too large by 0.17 eV on average (53% of the measured mean), as an offset and not a factor, and the other hybrids' were larger still. In GaN about 0.07 eV of that comes from how the measured ones are defined. Changes within a host were good to 28%, and those over 0.1 eV had the right sign in 96% of pairs. Ten phonon energies were 37% too low, largely as they leave out the ions beyond the cell.", "light": "Missed. All 16 energies were too low, by 0.45 eV on average (17%; DD-r²SCAN's missed by 12% and HISS's by 11%) and by up to 1.3 in ZnO, though changes over 0.2 eV within a host all had the right sign. Ten widths in GaN were within 11% on average, but their order was unreliable.", "cross_sections": "Missed badly. 30 of 44 got a value. The 16 that release under three times their relaxation energy were off by a median factor of 10, and by up to 10⁵. The other 14 were off by a median factor of about 6,000, and by up to 10¹⁰ or more, nearly all too low, as were all 7 at attractive centres.", "barriers": "Missed. The cross-sections' own had a value for only 11, which missed by 0.02 eV on average, or as much as their size. Of the 16 classical barriers on the curves, 8 were under 0.1 eV, and the rest were 0.12 to 2.3 eV. So a high barrier or a small cross-section here doesn't show that the real capture is slow."}, "known_error": "A random sample, of 69 levels of 25 defects, was repeated in HSE06 in a cell about twice as large, at one k-point. In gaps over 2 eV the levels moved by 0.3% of the gap on average, the relaxation energies by 1.5% of their mean and the barriers by 5% of theirs. In narrower gaps those were 1.3%, 7% and 27%, the last mostly in a few cases. Cross-sections typically moved under twofold, but at worst by over 10⁵ (in Ge). By the later, fuller set of those repeats, about one in nine distances between the minima, and one in seven Huang–Rhys factors, moved by 10% or more. Searching 26 crossings in all coordinates changed their barriers by about 20% of their mean, and lowered 5 by over 0.1 eV. In a small cell, VASP's HSE06 repeated 172 sums of the two relaxation energies to 0.3% of their mean in the wider gaps, and to 0.5% in the narrower. In one more it ended in another electronic state, and was 55% higher. A barrier that rests on an extended curve is rough. Searching 47 defects again, with three times the random moves, found a state that was over 0.1 eV lower at 5 of their 154 stable charges (3%), all in oxides.", "definitions": "Q is the mass-weighted distance along the straight line from the higher charge's minimum (x = 0) to the lower's (x = 1). A charge's relaxation energy is its energy at the other's structure above its own minimum. Its phonon energy is from the cell's curvature along Q about that minimum, and its Huang–Rhys factor counts the phonons in its relaxation. A barrier on the curves is the least classical energy at which the two states meet, with the carrier at its band's edge. Tunnelling or a crossing off the line can make a real activation energy far lower, and a repulsive centre's field adds to it. Marcus's is (released − λ)²/4λ, for the mean relaxation energy λ, where the two are within twofold. A capture is inverted if it releases more than the final charge's relaxation energy. Light's energies are vertical ones, between the level and that band's edge. They're given where they lie in the gap and both charges keep the carrier on the defect, and don't show that it glows. A width is at half height, for a Gaussian. It takes one vibration along the line for all those in the cell, and so is narrower than they would give wherever soft and stiff ones both take part. A cross-section is for direct capture by many phonons alone, into one final structure, and is the coefficient over √(3kT/m), with the density-of-states mass. It leaves out capture through excited or hydrogen-like states, other vibrations, Auger capture and light, so a real one can be far larger. The carrier is taken to be in its band, though many oxides trap holes by themselves. A host's atom between the sites, with an empty site beside it, has sometimes just swung aside by about 1 Å, with its bonds whole. A small v is a vacancy.", "notes_with_values_in_HSE06_unless_they_name_another_method": ["This host has a very soft polar vibration, so its values depend more than most on the cell and the lattice.", "Some of these results are doubtful; see the notes after them."], "band_gap_eV": {"HSE06": 3.35, "DD-r²SCAN": 3.75, "HISS": 4.06, "r²SCAN": 2.3}, "level_above_valence_band_eV": {"HSE06": 1.06, "DD-r²SCAN": 1.29, "HISS": 1.43, "r²SCAN": 0.65}, "distance_between_the_minima_u½Å": {"HSE06": 4.75, "DD-r²SCAN": 3.69, "HISS": 2.3, "r²SCAN": 6.66}, "longest_move_of_an_atom_Å": {"HSE06": 0.33, "DD-r²SCAN": 0.27, "HISS": 0.16, "r²SCAN": 0.44}, "part_of_each_relaxation_energy_from_ions_beyond_the_cell_eV": 0.31, "states": [{"charge": 1, "net_spin_μB": 1, "structure_in_HSE06": "One O lies between the sites, with 1 O at 1.45 Å, 1 Ti at 1.97 Å and 2 Sr at 2.42 Å. One Hg lies on a 6-fold site of Ti, with 5 O at 2.05 to 2.31 Å. A 6-fold site of O is empty, 1.40 Å from the O and 1.81 Å from the Hg. Those two atoms are 2.75 Å apart.", "relaxation_energy_eV": {"HSE06": 0.97, "DD-r²SCAN": 0.99, "HISS": 1.1, "r²SCAN": 0.83}, "phonon_energy_meV": {"HSE06": 16, "DD-r²SCAN": 21, "HISS": 36, "r²SCAN": 13}, "Huang_Rhys_factor": {"HSE06": 44.0, "DD-r²SCAN": 36.0, "HISS": 25.0, "r²SCAN": 44.0}}, {"charge": 0, "net_spin_μB": 0, "structure_in_HSE06": "One O lies between the sites, with 1 O at 1.46 Å, 1 Ti at 1.97 Å and 2 Sr at 2.40 to 2.44 Å. One Hg lies on a 6-fold site of Ti, with 6 O at 2.11 to 2.68 Å. A 6-fold site of O is empty, 1.41 Å from the O and 1.75 Å from the Hg. Those two atoms are 2.68 Å apart.", "relaxation_energy_eV": {"HSE06": 1.08, "DD-r²SCAN": 1.09, "HISS": 1.21, "r²SCAN": 0.95}, "phonon_energy_meV": {"HSE06": 19, "DD-r²SCAN": 23, "HISS": 38, "r²SCAN": 16}, "Huang_Rhys_factor": {"HSE06": 44.0, "DD-r²SCAN": 37.0, "HISS": 27.0, "r²SCAN": 45.0}}], "electron_capture": {"reaction": "Hg_Ti(+1) + e⁻ → Hg_Ti(0)", "centre": "attractive", "energy_released_eV": {"HSE06": 2.29, "DD-r²SCAN": 2.46, "HISS": 2.62, "r²SCAN": 1.65}, "Marcus's_barrier_eV": {"HSE06": 0.39, "DD-r²SCAN": 0.49, "HISS": 0.46, "r²SCAN": 0.16}, "emitted_light_eV": {"HSE06": 1.21, "DD-r²SCAN": 1.37, "HISS": 1.41, "r²SCAN": 0.7}, "its_width_at_0_K_eV": {"HSE06": 0.47, "DD-r²SCAN": 0.5, "HISS": 0.59, "r²SCAN": 0.42}, "absorbed_light_that_frees_the_carrier_eV": {"HSE06": 3.26, "DD-r²SCAN": 3.44, "HISS": 3.72}, "doubts_on_the_cross_section": "An attractive centre often captures much faster through its hydrogen-like states.", "direct_multiphonon_cross_section_at_300_K_cm²": {"HSE06": 1.3e-18, "DD-r²SCAN": 2.5e-19, "r²SCAN": 2.8e-16}, "its_range_among_the_hybrids_in_decades": 0.7, "in_HSE06": {"coupling_eV_per_u½Å": 0.015, "coupling_taken_at": "Hg_Ti(0)", "Sommerfeld_factor_at_300_K": 1.2, "coefficient_at_300_K_cm³_per_s": 1.4e-11, "cross_section_cm²": {"150 K": 3.8e-19, "450 K": 4.2e-18}, "its_activation_energy_near_300_K_eV": 0.07}}, "hole_capture": {"reaction": "Hg_Ti(0) + h⁺ → Hg_Ti(+1)", "centre": "neutral", "energy_released_eV": {"HSE06": 1.06, "DD-r²SCAN": 1.29, "HISS": 1.43, "r²SCAN": 0.65}, "barrier_rests_on_an_extended_curve_in": "HSE06 and DD-r²SCAN", "barrier_on_the_curves_eV": {"HSE06": 0.0, "DD-r²SCAN": 0.03, "HISS": 0.03, "r²SCAN": 0.01}, "Marcus's_barrier_eV": {"HSE06": 0.0, "DD-r²SCAN": 0.02, "HISS": 0.02, "r²SCAN": 0.02}, "emitted_light_eV": {"HSE06": 0.09, "DD-r²SCAN": 0.31, "HISS": 0.33}, "absorbed_light_that_frees_the_carrier_eV": {"HSE06": 2.14, "DD-r²SCAN": 2.38, "HISS": 2.65, "r²SCAN": 1.61}, "direct_multiphonon_cross_section_at_300_K_cm²": {"HSE06": 2.7e-15, "DD-r²SCAN": 8.5e-16, "r²SCAN": 4.7e-15}, "its_range_among_the_hybrids_in_decades": 0.5, "in_HSE06": {"coupling_eV_per_u½Å": 0.0058, "coupling_taken_at": "Hg_Ti(+1)", "Sommerfeld_factor_at_300_K": 1.0, "coefficient_at_300_K_cm³_per_s": 1.8e-08, "cross_section_cm²": {"150 K": 4.1e-15, "450 K": 2.1e-15}, "its_activation_energy_near_300_K_eV": -0.02}}, "agreement_between_methods": {"the_level_lies": {"in the gap's lower half": "HSE06, DD-r²SCAN, HISS and r²SCAN"}, "the_lower_barrier_on_the_curves_is": {"the hole's": "HSE06, DD-r²SCAN, HISS and r²SCAN"}, "the_electron's_capture_is": {"inverted": "HSE06, DD-r²SCAN, HISS and r²SCAN"}, "the_hole's_capture_is": {"inverted": "HSE06, DD-r²SCAN and HISS", "not inverted": "r²SCAN"}, "range_of_λ_among_the_hybrids_as_percent_of_its_mean": 12}, "atoms_in_HSE06": {"orbital_that_takes_the_carrier": "By Löwdin's projections at x = 0.5 and one k-point, which can make like atoms differ, it has 24% on Hg1 (mostly d), 17% on O5 (mostly p), 13% on O6 (mostly p), 13% on O3 (mostly p) and 12% on O4 (mostly p), and 5% on the half of the atoms that is furthest from the defect.", "bonds_and_near_distances_that_change_most_Å_from_+1_to_0": ["O6–Sr7 3.049 → 2.724", "Sr5–O4 2.962 → 2.662", "O3–Sr6 2.688 → 2.986", "Sr3–O6 2.637 → 2.935", "Sr4–O4 2.680 → 2.961", "Sr3–O3 2.896 → 2.619"], "columns": "atom | place at x = 0, in Å from the defect's middle | move to x = 1, in Å | moments at x = 0 and 1, in μB | Bader charges likewise", "nearest_atoms": ["O1 | 0.77 -0.74 -0.79 | 0.04 0.06 0.00 | 0.00 0.00 | -0.73 -0.73", "Hg1 | -0.97 1.06 0.37 | 0.04 -0.06 0.00 | 0.27 0.00 | 1.32 1.11", "O2 | 1.69 -1.60 -1.50 | 0.08 0.09 0.01 | 0.00 0.00 | -0.78 -0.78", "Ti1 | 1.75 -1.71 0.60 | -0.02 0.00 0.00 | 0.00 0.00 | 2.33 2.33", "O3 | -2.50 -0.29 0.33 | 0.05 -0.15 0.24 | 0.15 0.00 | -1.22 -1.26", "O4 | 0.58 2.41 0.40 | -0.06 0.14 -0.24 | 0.13 0.00 | -1.22 -1.25", "O5 | -1.22 1.35 -1.67 | -0.17 -0.08 -0.11 | 0.18 0.00 | -1.19 -1.24", "O6 | -0.85 0.90 2.44 | 0.13 0.29 0.11 | 0.14 0.00 | -1.21 -1.25", "O7 | -2.47 2.80 0.62 | -0.07 -0.11 -0.03 | 0.00 0.00 | -1.27 -1.27", "Sr1 | -1.26 -1.74 -1.64 | 0.04 0.00 0.03 | 0.00 0.00 | 1.63 1.63", "Sr2 | 1.79 1.29 -1.63 | 0.01 0.04 -0.04 | 0.00 0.00 | 1.63 1.62", "O8 | 1.48 -1.36 2.36 | -0.08 -0.03 -0.01 | 0.00 0.00 | -1.32 -1.33", "O9 | 2.97 -0.10 0.46 | 0.05 -0.06 0.09 | 0.00 0.00 | -1.34 -1.35", "O10 | 0.34 -2.98 0.51 | -0.07 0.06 -0.10 | 0.00 0.00 | -1.35 -1.36", "Sr3 | -1.15 -1.72 2.46 | -0.01 0.01 0.01 | 0.00 0.00 | 1.63 1.63", "Sr4 | 1.77 1.21 2.48 | 0.02 0.01 0.00 | 0.00 0.00 | 1.63 1.62", "Sr5 | -1.09 3.90 -1.54 | 0.01 -0.04 0.02 | 0.00 0.00 | 1.64 1.64", "Sr6 | -3.83 1.12 -1.53 | -0.04 0.02 0.01 | 0.00 0.00 | 1.64 1.64", "Sr7 | -1.05 3.94 2.41 | -0.03 -0.06 -0.01 | 0.00 0.00 | 1.64 1.64"]}, "curves_in_HSE06": {"columns": "x | Q in u½Å | the cell's energy in eV above its own minimum, of Hg_Ti(+1) | of Hg_Ti(0). Brackets mark a point that the curve leaves out, as one charge's electrons are changing their state there or before it, and a dash one that wasn't obtained.", "points": ["-1.53 | -7.28 | 2.656 | (4.876)", "-1.20 | -5.72 | 1.452 | 3.497", "-0.85 | -4.05 | 0.646 | 2.416", "-0.45 | -2.15 | 0.162 | 1.513", "0.00 | 0.00 | 0.000 | 0.764", "0.25 | 1.19 | 0.043 | 0.451", "0.50 | 2.37 | 0.169 | 0.212", "0.75 | 3.56 | 0.374 | 0.056", "1.00 | 4.75 | 0.660 | 0.000", "1.40 | 6.64 | (1.288) | 0.172", "1.73 | 8.22 | (1.816) | 0.635", "2.05 | 9.72 | – | 1.436", "2.36 | 11.18 | – | 2.641"]}, "host_crystal": {"primitive_cell_Å": ["-5.5178 0.0000 0.0000", "0.0000 -5.5178 0.0000", "2.7589 2.7589 3.9129"], "supercell_matrix": [[-2, 1, 0], [-1, -1, 1], [2, 1, 3]], "nearest_image_Å": 12.3, "means_over_directions_in_r²SCAN": {"optical_permittivity": 5.65, "static_permittivity": 335.0, "mean_longitudinal_optical_phonon_meV": 91}, "masses_of_one_band_and_valley_in_HSE06": {"electron": {"density_of_states": 1.0, "harmonic_mean": 0.59}, "hole": {"density_of_states": 3.2, "harmonic_mean": 1.2}}}, "notes_on_the_results": {"notes_with_values_in_HSE06_unless_they_name_another_method": ["This Hg_Ti(+1) lies 0.07 eV above the lowest that was found at that charge, and so is metastable. The level between the two charges' lowest states is at 1.14 eV from the valence band's edge.", "Hg_Ti(+1) is never the lowest charge (a negative U), by at least 0.03 eV: +2 and -2 are equal at 1.09 eV from the valence band's edge.", "Hg_Ti(0) is never the lowest charge (a negative U), by at least 0.07 eV: +2 and -2 are equal at 1.09 eV from the valence band's edge.", "In HISS an atom ended over 0.25 Å from its start, so the values are for another structure than HSE06's.", "In the search for starts, HSE06's perfect cell of this host gained energy by distorting, and a defect's two charges may take unequal parts of that gain."]}, "run_times": ["HSE06 relaxation and search for lower electronic states in our DFT code, 3 runs (130 atoms): 24 to 30 s each on one H100.", "HSE06 in our DFT code: both charges' relaxations, the points of both curves, and the searches for lower electronic states (130 atoms): 162 s on one H100.", "HSE06 relaxation of the perfect supercell, and band edges in the primitive cell, in our DFT code (130 atoms): 22 s on one H100.", "HSE06 electron–phonon couplings with the band edges in our DFT code (130 atoms): 111 s on one H100.", "DD-r²SCAN in our DFT code: both charges' relaxations, the points of both curves, and the searches for lower electronic states (130 atoms): 258 s on one H100.", "DD-r²SCAN relaxation of the perfect supercell, and band edges in the primitive cell, in our DFT code (130 atoms): 32 s on one H100.", "HISS in our DFT code: both charges' relaxations, the points of both curves, and the searches for lower electronic states (130 atoms): 241 s on one H100.", "HISS relaxation of the perfect supercell, and band edges in the primitive cell, in our DFT code (130 atoms): 38 s on one H100.", "r²SCAN in our DFT code: both charges' relaxations, the points of both curves, and the searches for lower electronic states (130 atoms): 645 s on 32 vCPUs (AMD EPYC 9755).", "r²SCAN relaxation of the perfect supercell, and band edges in the primitive cell, in our DFT code (130 atoms): 18 s on 32 vCPUs (Intel Xeon)."]}